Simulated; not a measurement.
{"title": "Selective deposition: Ru(EtCp)₂ [bis(ethylcyclopentadienyl)ruthenium] on a layer of the inhibitor SiMe₂(nBu)(NMe₂) [butyl(dimethylamino)dimethylsilane] on bare Ru(0001)", "layer": {"each_molecule_binds_by": "SiMe₂(nBu)(NMe₂) → SiC₈H₂₀N* + ½ H₂", "molecules_in_the_full_cell": 3, "molecules_per_nm2": 1.9, "note": "The layer is taken as given here, whether or not it would form and last at a process's temperature."}, "notation": "A star marks what is bound to the surface, and an inhibitor's group is written as its formula in square brackets.", "series": [{"series": "Selective deposition: Ru(EtCp)₂ [bis(ethylcyclopentadienyl)ruthenium] on a layer of SiMe₂(nBu)(NMe₂) [butyl(dimethylamino)dimethylsilane] on each surface", "what_changes": "the surface"}, {"series": "Selective deposition: each precursor on a layer of SiMe₂(nBu)(NMe₂) [butyl(dimethylamino)dimethylsilane] on bare Ru(0001)", "what_changes": "the precursor"}, {"series": "Selective deposition: Ru(EtCp)₂ [bis(ethylcyclopentadienyl)ruthenium] on a layer of each inhibitor on bare Ru(0001)", "what_changes": "the inhibitor"}], "method": {"slab": "The slab was cut from the bulk crystal, with 4 atomic layers. The lowest 2 are held at the bulk's places. Its pattern was then repeated in a wider cell. Learned potentials proposed the layer's packing. For this record DFT relaxed all but the 50 held atoms of the slab's 190 (Ru₁₀₀Si₃C₂₄H₆₀N₃), in a periodic cell of 13.49 by 13.49 Å at 120° (1.57 nm²) that is 30 Å high. Those atoms and that height are the full layer's.", "dft": "Plane-wave PAW DFT, with a cutoff of 510 eV (around which the plane waves fade out), a 2×2 mesh of k-points shifted from Γ by 0.5 and 0.5 of a step, Gaussian smearing of 0.2 eV and a dipole correction. Each gas is one molecule in a box, at the same cutoff. Structures were converged on r²SCAN+rVV10's own forces, to 0.05 eV/Å, or at worst 0.1, unless a doubt says otherwise, by our optimiser, in which a learned potential only chooses the next point. Each energy is then a single point with a search for lower electronic states, magnetic ones included. The values in optB88-vdW and rev-vdW-DF2 are such single points on r²SCAN+rVV10's structures, and not those methods' own minima or saddles.", "search": "The structures were proposed by the potential PET-MAD (PET-MAD-S 1.6, learned from r²SCAN without spin), with D3(BJ) added. For binding, the whole precursor was dropped on the layer from up to 28 starts, and the lowest were briefly annealed with the layer. A reaction's own start counts as bound too, unless the potential's way in to it has a hump that would hinder it. A lower start behind such a hump is noted, or listed as a reaction if it binds by over 1.8 eV. Each search's energies count from the lowest, in DFT, of a few forms of the layer alone, among them any lower one that it had itself made. These reactions were searched, unless a note says otherwise: the sort that is fastest on the clean face and up to two others, at the roomiest places that the layer leaves, and the likeliest of a few sorts of attack on the inhibitor. For each, the precursor was lowered into the layer from up to 28 starts, held with its bonds half made, and annealed. The lowest structures were climbed to saddles, or scanned along those bonds. Where the top was low, the precursor was also drawn back out by stages, to look for a higher point on its way in. DFT then converged the best path's top and its products, but didn't follow the path between them. A saddle has a negative curvature in DFT along the reacting bonds, and may have soft unstable motions besides. Where none was reached, the top is a structure that springs held, without the springs' energy, which can lie above or below the true saddle. Where the way in has a top too, the values are for the one whose free energy at 500 K is estimated to be higher, and each rate takes whichever is higher by its own method and temperature. A second learned potential also annealed some of the best structures, and its structure is used where DFT found that clearly lower. A lower pose or path, or another reaction altogether, may exist.", "states": "All of these are r²SCAN+rVV10's, unless a key names another method. An atom's number is its place in the cell, and a bonded neighbour is any atom within about 1.3 times the sum of the covalent radii, which at a saddle can be a mere contact. Energies count from the surface before the step, with any arriving gas far away. The dipole is the whole cell's, and is positive where its positive end is on top. The room above a site is the mean distance to the inhibitors' nearest heavy atom from points 1.5, 3 and 4.5 Å above it, each counted up to 6 Å. Positions are those of the precursor and the atoms that hold it, with the vacuum along +z.", "rates": "Rates are by transition-state theory, from each named method's energies on r²SCAN+rVV10's structures, with a value for each temperature. The spread is the range of the methods' logarithms. rev-vdW-DF2 and optB88-vdW are close kin, so their agreement shows little. Gases are ideal, with their translation, rigid rotation, symmetry number and spin. Estimated vibrations come from a rule of ours, which turns a gas's rigid motions into soft vibrations and is fitted to calculated ones, so their prefactors are only typical ones. On 919 calculated states, most of them outside that fit, it misses the free energy's thermal part by 12% on average (about 13-fold in a rate at 280 °C), and by far more with bulky ligands, so it's shifted to match a like calculated state where there is one. For a bulky precursor that is bonded or reacting on an insulator's layer, that shift instead comes from fits of ours to how tightly its structure is held, made on about 4,000 calculated states. With each face left out in turn, they miss those states' thermal part by 5% on average (about threefold in a rate at 250 °C). They're less sure in the most crowded states, and at a top that is no saddle. On a conductor's layer the same fits are used, and are less sure, since they were made on insulators. They're corrected there by half of their mean miss on the clean face, for that precursor or else for others. Every site is taken to cover 0.2 nm², to match the calculated one, to ignore its neighbours and to trap each molecule that strikes it while it's empty. Desorption follows from that by detailed balance. “At once” marks a constant over kT/h, about 10¹³ s⁻¹, where this theory fails and no spread is given. A reaction's rate is how fast an unreacted site is converted for good, if that were its only reaction. A product can fall back until its by-product leaves, or until a further step uses it up, which is assumed to take a second. Only the time that a site spends unreacted is counted, so a rate can exceed that step's. An H atom that splits off an arriving molecule on a metal is assumed not to return. The rate includes the wait for a molecule, so it can't exceed the collisions, and methods that all reach that limit may still differ on the barrier. Tunnelling, other conformers and a weakly bound molecule's free gliding are left out, so the spread isn't the whole error. These are single steps on an ideal face, and not rates of growth."}, "known_errors": ["This method's transition states missed our check against measurements: r²SCAN+rVV10 put 18 of 19, mostly of small molecules on silicon and metals, lower against the gas than experiments do, and was off by 0.38 eV on average (76% of their mean size, or 3.7 decades in a rate at 250 °C), and rev-vdW-DF2 by 0.30 eV (59%). A second check judged r²SCAN+rVV10's mean errors by pass marks that we fixed beforehand. Its measurements are mostly of small molecules, and its desorptions mostly of weakly bound ones, near 200 K. The 55 free-energy barriers to desorption from metals were 22% off, mostly too high, which passes, but is no better than guessing one value for all (rev-vdW-DF2 was 30% off, mostly too low, and misses). Without Au and Ag r²SCAN+rVV10's error is 32%, which would miss. The 31 on bare oxides and graphite were 18% off, which passes (rev-vdW-DF2 was 29% off, and misses). The 20 prefactors of desorption were 1.5 decades off, mostly too high, which only just passes, but is no better than guessing one value for all. The 16 free-energy barriers to a first reaction on metals were 26% off, mostly too low, which misses (rev-vdW-DF2 was 26% off, mostly too low, and misses). The 14 free-energy barriers to a layer's decomposition on metals were 51% off, mostly too high, which misses, and is no better than guessing one value for all (rev-vdW-DF2 was 50% off, and misses). The worst was four times too high, in a perfect layer that left its fragments no free site, and 3 more layers gave no value. The 10 chances that a precursor reacts at a collision were 4.2 decades off, too high in 8, which misses, and is no better than guessing one value for all (rev-vdW-DF2 was 4.0 decades off, too high in 8, and misses). About half of those references are our estimates from the dose that saturates a face, whereas the calculation is for its best site. The 12 chances that H₂ or CH₄ reacts at a collision with a metal were 1.6 decades off, too high in 12, which passes (rev-vdW-DF2 was 1.0 decades off, too high in 10, and passes). The 43 full layers' densities were 27% off, which misses. On metals the outcome was right for 42 of 43 molecules that react on heating, and 18 of 27 that leave whole, which misses. Another 5 of its slowest cases hadn't ended. No rate was checked for a precursor of Mo, Ru or Hf, on a native oxide, or for any precursor on a layer.", "The layer is one packing in a small periodic cell, on an ideal slab, and a missing molecule repeats in every cell. A real layer has a range of gaps, and boundaries and dirt, and can spread aside to make room. A co-reactant can also change it, as by hydrolysing a silane's remaining ligands. So these numbers don't say whether a real film grows. No barrier in a layer has been checked against a measurement.", "Forty cases on layers were searched again, from another seed and with twice the effort. In r²SCAN+rVV10, 76 bound states moved by 0.06 eV on average (5% of the binding), and three were lower by 0.2 to 0.9 eV. 126 reactions' tops moved by 0.15 eV (13% of their mean distance from the gas's level): 12 were lower by 0.2 to 1.3 eV, and 14 higher by 0.2 to 1.0. So the fastest rate at 250 °C moved over a hundredfold on 17 of 75 faces. Both searches share their potentials and their rules for sites, and can miss the same path.", "Outside the rates, energies are electronic ones, extrapolated to no smearing, with no zero-point, thermal or entropy terms and no spin–orbit coupling. They hold for this slab and coverage, and the slab's size wasn't varied for this case.", "These are calculated steps on ideal slabs, and no forecast of whether or where a film grows, even where the methods agree. A rule that we built on such steps called 22 of 50 published cases of selective deposition rightly (44%), where always saying “no selectivity” gets 25."], "on_the_full_layer": {"the_layer_alone": {"room_above_the_roomiest_site_Å": 2.6, "work_function_eV": 3.06, "dipole_e_Å": 1.83}, "binding": {"value": {"quantity": "adsorption energy of the whole precursor, which is negative where it binds", "eV": {"r²SCAN+rVV10": -0.79, "optB88-vdW": -1.11, "rev-vdW-DF2": -0.66}, "agreement": "The slab's 3 methods with dispersion agree on the sign, and span 0.45 eV, or 57% of r²SCAN+rVV10's value."}, "held_by": "no bond or hydrogen bond, going by distances", "shortest_distances_Å": {"its H to an inhibitor's H": 2.09}, "height_of_its_Ru_above_the_undisturbed_layer's_highest_heavy_atom_Å": 0.4, "bader_charge_of_the_bound_molecule_e": 0.0}, "reactions": [{"sort": "scission of one of its C–H bonds", "equation": "Ru(EtCp)₂ → C₁₄H₁₇Ru* + H*, by C–H scission", "outcome": "DFT converged a saddle.", "doubts": ["Some of these results are doubtful; see the notes after them."], "values": [{"quantity": "energy of the saddle, from the layer and the gas apart", "eV": {"r²SCAN+rVV10": 0.23, "optB88-vdW": 0.3, "rev-vdW-DF2": 0.56}, "agreement": "The slab's 3 methods with dispersion agree on the sign, and span 0.33 eV, or 143% of r²SCAN+rVV10's value."}, {"quantity": "barrier, from the bound precursor to the saddle", "eV": {"r²SCAN+rVV10": 1.02, "optB88-vdW": 1.4, "rev-vdW-DF2": 1.21}, "agreement": "The slab's 3 methods with dispersion span 0.38 eV, or 37% of r²SCAN+rVV10's value."}, {"quantity": "that top less the same reaction's on the clean face, each from its own reactants apart, in its own cell and at its own best site, which needn't be the same one", "eV": {"r²SCAN+rVV10": 3.18, "optB88-vdW": 2.7, "rev-vdW-DF2": 3.07}, "agreement": "The slab's 3 methods with dispersion agree on the sign, and span 0.48 eV, or 15% of r²SCAN+rVV10's value."}, {"quantity": "reaction energy with all the products on the surface, from the layer and the gas apart", "eV": {"r²SCAN+rVV10": -0.48, "optB88-vdW": -0.31, "rev-vdW-DF2": -0.06}, "agreement": "The slab's 3 methods with dispersion agree on the sign, and span 0.42 eV, or 88% of r²SCAN+rVV10's value."}], "states": [{"state": "the reaction's top", "energy_eV": 0.23, "lengths_Å": {"C197–H206": 1.52, "H206–Ru91": 1.73, "C197–Ru91": 2.19}, "height_of_its_Ru_above_the_undisturbed_layer's_highest_heavy_atom_Å": -3.1, "bonded_neighbours_Å": {"Ru91": "H206 1.73, C197 2.19, 9 Ru at 2.69 to 2.77", "C197": "C198 1.44, C196 1.44, Ru91 2.19, Ru191 2.33", "H206": "Ru91 1.73, Ru86 1.99"}, "bader_charges_e": {"Ru91": 0.12, "C197": -0.23, "H206": -0.04}, "work_function_eV": 3.02, "dipole_e_Å": 1.85}, {"state": "the products on the surface", "energy_eV": -0.48, "lengths_Å": {"C197–H206": 5.16, "H206–Ru91": 5.65, "C197–Ru91": 2.12}, "height_of_its_Ru_above_the_undisturbed_layer's_highest_heavy_atom_Å": -3.3, "bonded_neighbours_Å": {"Ru91": "C197 2.12, 9 Ru at 2.61 to 2.77", "C197": "C198 1.45, C196 1.45, Ru91 2.12, Ru191 2.32", "H206": "Ru83 1.89, Ru78 1.90, Ru82 1.90"}, "bader_charges_e": {"Ru91": 0.13, "C197": -0.28, "H206": -0.31}, "work_function_eV": 3.06, "dipole_e_Å": 1.82}], "positions_Å": {"the reaction's top": "Ru86 9.46 5.39 12.31; Ru91 8.10 7.73 12.49; Ru191 8.75 5.84 16.23; C192 6.86 6.72 16.60; C193 7.87 7.66 16.99; C194 8.08 8.24 18.35; C195 7.30 7.51 19.44; C196 8.60 7.99 15.80; C197 8.00 7.37 14.64; C198 6.98 6.51 15.18; H199 6.14 6.26 17.25; H200 9.15 8.23 18.58; H201 7.79 9.29 18.35; H202 6.23 7.62 19.29; H203 7.54 7.92 20.43; H204 7.53 6.45 19.44; H205 9.42 8.69 15.78; H206 8.99 6.80 13.64; H207 6.36 5.84 14.60; C208 10.71 5.07 16.88; C209 9.74 4.74 17.87; C210 9.85 5.07 19.33; C211 11.01 4.32 19.98; C212 8.76 3.91 17.25; C213 9.12 3.73 15.88; C214 10.33 4.45 15.65; H215 11.59 5.66 17.05; H216 10.00 6.15 19.46; H217 8.91 4.82 19.83; H218 11.96 4.61 19.54; H219 10.89 3.24 19.85; H220 11.06 4.52 21.05; H221 7.89 3.50 17.74; H222 8.57 3.17 15.13; H223 10.85 4.52 14.70"}, "notes_on_the_results": {"doubts": ["Its saddle wasn't followed down to the reactants and the products.", "The search moved inhibitors by up to 4.1 Å across the face, and the energies include that. No barrier to those moves was calculated, so the layer may block more than this shows."]}}, {"sort": "an attack at the N that anchors the inhibitor, with a ligand going to the face's Ru", "equation": "[C₈H₂₀NSi]* + Ru(EtCp)₂ → EtCp* + [C₈H₂₀NSi]Ru(EtCp)*", "outcome": "Its products didn't keep their bonds as DFT relaxed them."}], "not_searched": ["The clean face's reaction Ru(EtCp)₂ → Ru(EtCp)* + EtCp* wasn't searched here."], "rates": {"celsius": [150, 250, 350], "gas_pressure_Pa": 10, "log10_collisions_with_a_site_per_second": [4.2, 4.1, 4.1], "the_whole_molecule": {"vibrations": "estimated", "entropy_of_adsorption_J_per_mol_K_at_250_C_and_1_bar": -198, "desorption": {"log10_prefactor_per_second_at_250_C": 18.2, "arrhenius_activation_energy_eV_at_250_C": {"r²SCAN+rVV10": 0.68, "rev-vdW-DF2": 0.54, "optB88-vdW": 0.99}, "log10_rate_constant_per_second": {"r²SCAN+rVV10": [10.1, 11.7, 12.7], "rev-vdW-DF2": [11.7, 13.0, "at once"], "optB88-vdW": [6.4, 8.7, 10.2], "spread": [5.3, 4.3, null]}}, "log10_share_of_sites_taken_if_it_did_not_react": {"r²SCAN+rVV10": [-6.0, -7.6, -8.6], "rev-vdW-DF2": [-7.6, -8.9, -9.7], "optB88-vdW": [-2.2, -4.6, -6.1], "spread": [5.4, 4.3, 3.6]}}, "reactions": [{"equation": "Ru(EtCp)₂ → C₁₄H₁₇Ru* + H*, by C–H scission", "note": "By r²SCAN+rVV10 at 150 °C its H could return within a second, so its rate holds only if that H is carried off.", "vibrations": "estimated", "over_its_transition_state_from_the_bound_molecule": {"log10_prefactor_per_second_at_250_C": 12.1, "arrhenius_activation_energy_eV_at_250_C": {"r²SCAN+rVV10": 0.82, "rev-vdW-DF2": 1.01, "optB88-vdW": 1.2}, "log10_rate_constant_per_second": {"r²SCAN+rVV10": [2.3, 4.2, 5.5], "rev-vdW-DF2": [0.1, 2.3, 3.9], "optB88-vdW": [-2.2, 0.5, 2.4], "spread": [4.5, 3.7, 3.1]}}, "log10_reverse_rate_constant_per_second": {"r²SCAN+rVV10": [4.8, 6.4, 7.4], "rev-vdW-DF2": [6.0, 7.3, 8.2], "optB88-vdW": [6.0, 7.3, 8.2], "spread": [1.2, 0.9, 0.8]}, "log10_chance_that_a_colliding_molecule_reacts_before_it_leaves": {"r²SCAN+rVV10": [-7.8, -7.5, -7.3], "rev-vdW-DF2": [-11.7, -10.7, -9.9], "optB88-vdW": [-8.6, -8.2, -7.8], "spread": [3.9, 3.2, 2.6]}, "log10_rate_per_site_per_second": {"r²SCAN+rVV10": [-3.6, -3.4, -3.2], "rev-vdW-DF2": [-7.5, -6.5, -5.8], "optB88-vdW": [-4.4, -4.0, -3.7], "spread": [3.9, 3.1, 2.6]}}]}}, "on_the_layer_with_one_molecule_missing": {"the_layer_alone": {"room_above_the_roomiest_site_Å": 4.0, "work_function_eV": 3.41, "dipole_e_Å": 1.54}, "reactions": [{"sort": "scission of one of its C–H bonds", "equation": "Ru(EtCp)₂ → C₁₄H₁₇Ru* + H*, by C–H scission"}], "not_searched": ["No further reaction was searched, since in the learned potential the precursor reacts freely with the face itself."], "rates": {"celsius": [150, 250, 350], "gas_pressure_Pa": 10, "log10_collisions_with_a_site_per_second": [4.2, 4.1, 4.1], "the_whole_molecule": {"vibrations": "estimated", "entropy_of_adsorption_J_per_mol_K_at_250_C_and_1_bar": -199, "log10_share_of_sites_taken_if_it_did_not_react": {"r²SCAN+rVV10": [-3.3, -5.4, -6.8], "rev-vdW-DF2": [-6.3, -7.9, -8.9], "optB88-vdW": [-1.8, -4.2, -5.9], "spread": [4.5, 3.7, 3.0]}}, "reactions": [{"equation": "Ru(EtCp)₂ → C₁₄H₁₇Ru* + H*, by C–H scission"}]}}, "run_times": ["annealing of the layer with the learned potential PET-MAD and D3(BJ), 2 runs (160 to 190 atoms): 966 to 1,279 s each on 16 vCPUs (AMD EPYC, Intel Xeon).", "search for the precursor's poses on the layer with the learned potential PET-MAD and D3(BJ), 2 runs (193 to 223 atoms): 755 to 1,050 s each on 16 vCPUs (AMD EPYC, Intel Xeon).", "search for the precursor's reaction in the layer with the learned potential PET-MAD and D3(BJ), 3 runs (193 to 223 atoms): 2,452 to 6,209 s each on 16 vCPUs (AMD EPYC, Intel Xeon).", "r²SCAN+rVV10 relaxation of a molecule in the DFT code, with the learned potential PET-MAD choosing the steps (33 atoms): 253 s on 16 vCPUs (AMD EPYC).", "r²SCAN+rVV10 single point of a molecule in the DFT code, with a search for lower electronic states (33 atoms): 33 s on 16 vCPUs (AMD EPYC).", "r²SCAN+rVV10 relaxation, with the learned potential PET-MAD choosing the steps, 19 runs (160 to 223 atoms): 124 to 2,427 s each on 16 vCPUs (AMD EPYC, Intel Xeon).", "anneals by molecular dynamics, and relaxations with a learned potential, and not DFT, 6 runs (193 to 223 atoms): 148 to 181 s each on one shared H100.", "r²SCAN+rVV10 single point, with a search for lower electronic states, 8 runs (160 to 223 atoms): 1,755 to 3,328 s each on 16 vCPUs (AMD EPYC, Intel Xeon).", "r²SCAN+rVV10 search for a saddle in the DFT code, with the learned potential PET-MAD choosing the steps, 4 runs (193 to 223 atoms): 418 to 2,290 s each on 16 vCPUs (AMD EPYC, Intel Xeon).", "rev-vdW-DF2 single point, with a search for lower electronic states, 8 runs (160 to 223 atoms): 866 to 2,631 s each on 16 vCPUs (AMD EPYC, Intel Xeon).", "optB88-vdW single point, with a search for lower electronic states, 8 runs (160 to 223 atoms): 1,026 to 3,900 s each on 16 vCPUs (AMD EPYC, Intel Xeon).", "rev-vdW-DF2 single point of a molecule in the DFT code, with a search for lower electronic states (33 atoms): 31 s on 16 vCPUs (Intel Xeon).", "optB88-vdW single point of a molecule in the DFT code, with a search for lower electronic states (33 atoms): 23 s on 16 vCPUs (AMD EPYC)."]}